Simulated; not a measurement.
{"formula": "Bi2CdGeO6", "space_group": "Pbcn", "property": "lattice thermal conductivity", "of": {"temperature_K": 600}, "method": {"name": "the phonons' Boltzmann equation with three-phonon, four-phonon and isotope scattering, and wave-like tunnelling between branches, on forces from r²SCAN", "program": "The DFT code, phono3py 4.13 and FourPhonon 1.3, with our own scripts for the force constants", "known_error": "In our tests near 300 K, some in PBEsol, crystals that were too anharmonic for this method or had imaginary modes came out at 0.3 to 4 times the measured value."}, "notes": ["The crystal is taken as perfectly ordered, and any mixing of its elements on one kind of site, as in a solid solution, would usually lower the conductivity, and greatly if their masses differ widely.", "An element's sites are numbered in the order in which the structure lists them.", "Wavevectors q are in the reciprocal axes of the conventional cell.", "The vibrations are calculated without spin–orbit coupling, which can shift them with such heavy atoms.", "The remaining notes are on the crystal's structure and ground state.", "The gap of an oxide of Zn, Cd, In or tetravalent Sn in r²SCAN is often half the real one.", "With spin–orbit coupling a gap in r²SCAN is usually too narrow, so it needn't be nearer the real one than the gap without."], "caution": "Some of these results are doubtful; see the notes after them.", "values": {"conductivity_W_per_m_K": null}, "structure": {"cell": {"a": 10.507, "b": 10.136, "c": 5.629}, "sites": [["Bi", "8d", 0.2416, 0.1094, 0.2113], ["Cd", "4c", 0, 0.3887, 0.25], ["Ge", "4c", 0, 0.8481, 0.25], ["O", "8d", 0.0732, 0.2492, 0.5314], ["O", "8d", 0.1227, 0.0529, 0.8699], ["O", "8d", 0.1474, 0.4713, 0.0094]], "relaxed_in": "r²SCAN", "starting_structure": "a calculated one from the Materials Project"}, "ground_state": {"method": "r²SCAN", "program": "dft", "energy_above_hull_meV_per_atom": 0, "magnetic_order": "none"}, "notes_on_the_results": {"notes": ["The conductivity isn't settled, since at 600 K the calculated widths of its phonons are on average 13.7% of their frequencies, and we trust this perturbation theory only up to 8%. The fitted force constants give no imaginary phonon.", "The solution itself came to 0.81 W/(m K), as a mean over directions. That and the figures below may be far off, and count as no values. In our tests, crystals that were too anharmonic mostly came out at 0.4 to 0.9 times their measured conductivities, but CuI at 4 times. The force constants were fitted to the forces in 36 randomly displaced supercells, with Born charges found by perturbation theory with r²SCAN.", "By direction, the solution came to 0.79 W/(m K) along a, 0.62 along b and 1.01 along c.", "The heat capacity is 2.59 MJ/(m³ K). In displacements as large as classical thermal motion's, the cubic forces are 23% of the harmonic ones. The strongest bonds set that figure, which says little of a loosely held atom. Over all the modes, most of which carry little heat, the phonons' widths are on average 13.7% of their frequencies. Four-phonon collisions make 27% of the scattering of those that carry the heat.", "Half of the heat is carried by phonons below 60 cm⁻¹, and nine tenths below 505, in a spectrum that reaches 778 and whose widest gap runs from 570 to 686. Half is carried by free paths of over 0.71 nm, in modes that hold 4.1% of the heat capacity. Half is carried by phonons that are faster than 1.5 km/s, and half by those that live longer than 0.63 ps. These medians follow whichever modes still carry the heat, so more scattering can raise them.", "By frequency, in steps of 100 cm⁻¹ from zero, the shares of the heat are 61, 9, 7, 6, 6 and 6%, with 5% above 600. By branch, counted from the lowest at each wavevector, the first 6 carry 11, 16, 9, 4, 3 and 2%, and the other 114 together 55%.", "These are the 8 modes with the largest shares of the heat on this mesh of 175 wavevectors, each with its number of equivalent wavevectors, its frequency, speed and lifetime, and their joint share: branch 2 at q = (1/5, 0, 1/7), ×4, 25 cm⁻¹, 2.2 km/s, 6.3 ps, 3.7%; branch 3 at q = (0, 0, 1/7), ×2, 36 cm⁻¹, 3.7 km/s, 2.4 ps, 2.6%; branch 3 at q = (1/5, 0, 0), ×2, 29 cm⁻¹, 4.5 km/s, 1.9 ps, 2.0%; branch 2 at q = (0, 0, 1/7), ×2, 18 cm⁻¹, 2.1 km/s, 5.4 ps, 1.9%; branch 1 at q = (0, 0, 1/7), ×2, 13 cm⁻¹, 1.8 km/s, 6.3 ps, 1.7%; branch 1 at q = (1/5, 1/5, 1/7), ×8, 21 cm⁻¹, 1.8 km/s, 2.3 ps, 1.5%; branch 2 at q = (2/5, 0, 1/7), ×4, 34 cm⁻¹, 2.3 km/s, 3.1 ps, 1.4%; branch 2 at q = (1/5, 0, 0), ×2, 11 cm⁻¹, 1.7 km/s, 8.6 ps, 1.3%. The modes nearest Γ also stand for the longer waves that the mesh misses, so their shares, and those of the lowest frequencies, depend on the mesh. The four-phonon rates are sampled at random, so the lifetime and share of a mode that is scattered mostly that way can be far off.", "It would be 13% higher without four-phonon scattering, the same with one isotope of each element, and 1% lower by relaxation times, which treat every collision as resisting the flow. Tunnelling between modes gives 71% of it, or 0.57 W/(m K), which is left out of the shares of the heat above. Our own correction for the longest sound waves, which phono3py's mesh samples poorly, gives 3% of the conductivity. In grains of 100 nm, whose walls scatter every phonon, it is 0.80 W/(m K), or 99% as much. That includes 0.57 W/(m K) of tunnelling, which was calculated again with the walls' scattering added to the modes' widths. Of the heat in those grains, tunnelling aside, half is carried below 63 cm⁻¹ and nine tenths below 507, and the lowest three branches carry 34%. With tunnelling, the conductivity within such a grain is 0.79 W/(m K) along a, 0.62 along b and 1.00 along c. Tunnelling isn't calculated again for the mean values without four-phonon scattering and with one isotope of each element, but is held at 0.57 W/(m K).", "By the fitted force constants, the lowest optical mode at Γ is 24 cm⁻¹, moving the atoms mostly along a, with 67% of its kinetic energy on Bi and 17% on O; and the lowest mode of the waves that double the cell, at q = (0, 1/2, 0), is 16 cm⁻¹, with 58% of its kinetic energy on Bi, 20% on O (13% on O1), 11% on Cd and 11% on Ge. Under 40 cm⁻¹ the fit can be off by tens of cm⁻¹, and can hide a weak instability. A mode can be low because its atoms are heavy, so these shares needn't show which atom is held most loosely.", "At 600 K its phonons are strongly damped. Heat then also shifts their frequencies, which is left out, and can change the value by a third or more.", "Its harmonic spectrum, by frozen waves, leaves it unsettled whether any mode is imaginary. The lowest came out at 7i cm⁻¹ at q = (0, 1/4, 0).", "The remaining notes are on the crystal's structure and ground state.", "The ground state's band edges weren't searched for again with spin–orbit coupling, so its gap with that may be too wide."]}, "run_times": {"this_property": ["Drawing of randomly displaced supercells: 2 s on 4 vCPUs (AMD EPYC).", "r²SCAN single point, 40 runs: from 24 s (120 atoms, 2 k-points) to 2.2 min (200 atoms, 4 k-points) on 16 vCPUs, summing to 40 min.", "r²SCAN DFPT permittivity and Born charges with their ground state (40 atoms, 24 k-points, further k-points of its own for the field's response): 93 s on 16 vCPUs (Intel Xeon).", "phono3py and FourPhonon, phonon Boltzmann transport with three-phonon scattering and randomly sampled four-phonon processes, after a fit of force constants to given forces (40 atoms, 175 three-phonon q-points): 9.6 min on 16 vCPUs (AMD EPYC).", "Together these used 14 vCPU-hours."]}}